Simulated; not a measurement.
{"formula": "Ag5(PO4)Se", "space_group": "P4/nmm", "property": "point defect", "of": {"defect": "Sr on Ag's site", "site": ["Ag", "2c", 0.25, 0.25, 0.0308]}, "method": {"name": "r²SCAN supercell at one k-point, searched from several starting structures in PBEsol, corrected for its size, and set against HSE06's band edges", "program": "VASP 6.6.1, with our DFT code for the band edges and the permittivity, and pydefect 0.10.1 for the correction"}, "notes": ["Charges from +1 to −1 were calculated, in a supercell of 66 atoms whose images lie 9.7 Å apart. There, at one mean-value k-point, away from Γ, VASP relaxed eleven defect structures with PBEsol, and then, with r²SCAN, the best at each charge that the defect held. A relaxation stops, often at its first step in the second functional, once it is predicted to gain under 4 meV more in the first or 8 meV in the second, and that gain is counted. One that runs out of steps may have up to 50 meV left. The size correction (after Kumagai and Oba) uses a static permittivity of 10.4 to 15.1 by axis. Of two sites it is on the one that is lowest at a charge of +1, by 1.13 eV in PBEsol. Its other charges were started only there, and on another site its levels may differ.", "O₂ is taken as no richer than at 1000 K and 1 bar, and all else is at 0 K.", "Only the nearest neighbours are listed, so longer bonds may be left out.", "The remaining notes are on the crystal's structure and ground state.", "r²SCAN puts Cu's and Ag's filled d levels too high, so such a compound's gap is typically 0.8 to 1.5 eV too narrow, and can close."], "caution": "Some of these results are doubtful; see the notes after them.", "structure": {"origin_choice": 2, "cell": {"a": 6.872, "c": 7.29}, "sites": [["Ag", "2c", 0.25, 0.25, 0.0308], ["Ag", "8j", 0.032, 0.032, 0.3053], ["P", "2a", 0.75, 0.25, 0], ["O", "8i", 0.25, 0.5656, 0.8775], ["Se", "2c", 0.25, 0.25, 0.5082]], "relaxed_in": "r²SCAN", "starting_structure": "a calculated one from the Materials Project"}, "values": {"host_band_gap_eV": 1.35, "stable_charges": [1, 0], "further_charges_may_be_stable": true, "transition_levels": [{"charges": "+1/0", "above_valence_band_eV": 1.33, "below_conduction_band_eV": 0.02, "kind": "shallow donor"}], "formation_energy_with_fermi_level_at_valence_band_top_eV": {"+1": 1.04, "0": 2.37}, "formation_energy_with_fermi_level_in_mid_gap_eV": 1.72, "growth_for_these_energies": {"favours_the_defect": "most", "chemical_potentials_from_elements_at_0_K_eV": {"Sr": -6.87, "Ag": 0.0}, "in_equilibrium_with": ["elemental Ag", "O₂ gas at 1000 K and 1 bar", "solid Ag₂Se from the Materials Project", "solid Sr₂P₂O₇ from the Materials Project"]}}, "ground_state": {"method": "r²SCAN", "program": "our DFT code", "energy_above_hull_meV_per_atom": 0, "magnetic_order": "none"}, "notes_on_the_results": {"notes": ["Aligned by the mean electrostatic potential, HSE06's valence-band top lies 0.53 eV below r²SCAN's, and its conduction-band bottom 0.22 eV above r²SCAN's, whose gap is 0.60 eV with the supercell's settings. Unless it is said below, a deep level stays put while those edges move, so its depth changes by that edge's shift.", "The level (+1/0) is shallow: no deeper state of its electron was found by a search that began in PBEsol, and a hydrogen-like model with a calculated band mass of 0.29 free-electron masses binds it by roughly 0.023 eV.", "At a charge of +1, it has 4 O at 2.42 Å, where Ag had 4 O at 2.44 Å and 4 Ag at 2.91 Å (of which 4 Ag are now 3.29 Å away).", "At a charge of −1 the extra electrons spread widely from each of the search's usual starting structures that settled in PBEsol, whose conduction band lies too low. So four distorted starting structures were relaxed again at a k-point where that band lies 0.51 eV higher. None gave a settled structure with those electrons localised in the gap. A DX centre isn't ruled out."], "on_the_method": {"known_error": "Twenty donors' levels were 0.15 eV from measured ones on average, but the seven deeper than 0.1 eV were 0.4 off and the worst 1.4; formation energies were 0.5 eV off for Schottky and Frenkel pairs, nearly all in halides, and a like calculation of neutral oxygen vacancies was 0.8 eV off."}}, "run_times": {"this_property": ["Our DFT code, r²SCAN single point (22 atoms, 36 k-points): 24 s on 4 vCPUs (Intel Xeon).", "Our DFT code, HSE06 single point with band energies (22 atoms, 54 k-points, bands at 1 k-point): 3.4 min on 16 vCPUs (Intel Xeon).", "Our DFT code, r²SCAN single point with band energies (22 atoms, 54 k-points, bands at 4 k-points): 37 s on 4 vCPUs (Intel Xeon).", "Our DFT code, r²SCAN DFPT Γ-point phonons, permittivity and Born charges with their ground state (22 atoms, 5×5×5 k-mesh, 8×8×8 k-mesh for the density and further k-points of its own for the field's response): 18 s on one H100 GPU.", "pydefect, finite-size charge corrections, 10 runs: 2 s each on 4 vCPUs (Intel Xeon), summing to 20 s.", "Its runs, timed or not, include those on the perfect crystal, and any on an element, but not those behind its hull of competing phases."]}}